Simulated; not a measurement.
{"material": "A free film of monoclinic (P2₁/c) ZrO2 with (001) faces, 6 layers of cations thick, at -3% biaxial strain, bare", "series": ["A free film of monoclinic (P2₁/c) ZrO2 with (001) faces, 6 layers of cations thick, bare. What changes is the strain.", "A free film of a compound in the phase monoclinic (P2₁/c) with (001) faces, 6 layers of cations thick, at -3% biaxial strain, bare. What changes is the compound.", "A free film of ZrO2 with faces that come from the fluorite cube's {100}, 6 layers of cations thick, at -3% biaxial strain, bare. What changes is the phase and its face."], "method": "Plane-wave PAW DFT in VASP 6.6.1, with static nuclei and a 600 eV cutoff, on a neutral periodic film of Zr12O24 with 14 Å of vacuum and a dipole correction. It was cut from the crystal's r²SCAN+rVV10 structure (indexed on a cell of 5.130, 5.234 and 5.291 Å at 90.0°, 99.1° and 90.0°), with a face of 4.976 × 5.077 Å at 90.0°. Energies are on a 2×2 k-mesh that is shifted off Γ. Levels are on a 2×2 one with Γ, which can miss a band's edge, and so are HSE06's energies, as differences from r²SCAN+rVV10's. One-shot HSE06 is HSE06's energy and levels on r²SCAN+rVV10's orbitals, without self-consistency. There is no vibrational energy, substrate or electrode. The learned potential PET-MAD, with an electrostatic term of ours, relaxed 177 arrangements of a face on 1 cut between the layers of cations, with the inside held, and then 10 whole films. It also relaxed 6 starts made from the forms that like films take at another thickness or strain, in a smaller cell or in a like compound. With steps from PET-MAD, r²SCAN+rVV10 relaxed 1 structure. No larger cell was searched, and no other phase unless this film or a like one fell into it. Every atom was free, with no symmetry. The other functionals' values are single points on that structure and on its crystal's. By our own marks, a film keeps its phase if at most a twentieth of its middle layers' bonds break, as few are new, and as vectors they lie within 0.42 Å of the crystal's on average. A bond that moves by over 1.2 Å counts as broken.", "known_errors": ["r²SCAN+rVV10's bare surface energies, as means over Wulff shapes, against 17 measured on oxides, nearly all by calorimetry on powders: 28% off on average (our mark is 25%), and 7 are too large in size; the changes between them are 79% off (mark 50%), and 37 of 49 go the right way. This missed our marks. The measurements disagree too: monoclinic ZrO2 has 3.45 J/m² by its heat of solution (Radha et al., 2009), and 1.93 by that of adsorbing water (Drazin and Castro, 2015).", "r²SCAN+rVV10's shifts of the outer atoms, against 18 from diffraction on TiO2, Al2O3, MgO and ZnO: 64% off on average (our mark is 40%), and 12 are too large in size; 16 of 18 have the right sign. This missed our marks.", "The crystals' ionisation energies in HSE06, one-shot or self-consistent, against 9 from photoemission on oxides and GaN: 7% off on average (our mark is 10%), and 3 are too large in size; the changes between them are 71% off (mark 50%), and 24 of 27 go the right way. This missed our marks.", "A search with twice the effort, from another seed, found a lower form, by over 0.02 J/m², in 0 of 40 bare films that keep their phase. The largest gain was 0.00 J/m², or 0% of their mean surface energy.", "The records give the forms so found, but a film with no such start may have missed as much.", "In PBEsol, Quantum ESPRESSO's energies for each area differ from VASP's by 1.1% on average, in 82 of our bare films.", "On average over the 319 of our bare ZrO2 films that had both, one-shot HSE06 differs from self-consistent HSE06 by 0.2% in the energy for each area, +0.05 eV (+0.6%) in the ionisation energy and +0.12 eV (+2.4%) in the gap."], "thickness_at_the_crystal's_density_nm": 1.62, "r²SCAN+rVV10_phase": "Of the 42 bonds that its middle has as cut, it has broken 0, and it has made 0 new. As vectors they lie 0.10 Å from the crystal's. The coordination there is 6.3. So it keeps its phase.", "energies": {"about": "The film's energy over that of its crystal under the same strain, for the area of its two faces, so it's their mean.", "surface_energy_J_per_m2": {"r²SCAN+rVV10": 1.666, "r²SCAN": 1.426, "PBEsol": 1.404, "LDA": 1.704, "one-shot HSE06": 1.335, "HSE06": 1.335, "spread_as_percent_of_the_main_value": 22}, "the_compound's_usual_phase": "monoclinic (P2₁/c)", "the_film's_energy_over_that_phase's_crystal_meV_per_cation": {"r²SCAN+rVV10": 519.8, "r²SCAN": 463.7, "PBEsol": 437.9, "LDA": 487.9, "one-shot HSE06": 421.5, "HSE06": 422.3}, "its_own_crystal's_part_of_that_meV_per_cation": {"r²SCAN+rVV10": 82.0, "r²SCAN": 88.9, "PBEsol": 69.0, "LDA": 40.2, "one-shot HSE06": 70.8, "HSE06": 71.5}}, "r²SCAN+rVV10_stress": {"about": "The film's stress beyond its crystal's, as the mean of its two faces. It's positive where a face would shrink, and x is along the cell's first axis.", "surface_stress_N_per_m": {"xx": 4.11, "yy": 4.74, "xy": 5.19}, "the_crystal's_own_GPa": {"xx": -13.58, "yy": -10.69, "xy": 0.01}}, "levels_eV": {"the_top's_vacuum_over_the_bottom's": {"r²SCAN+rVV10": 0.0, "r²SCAN": 0.0, "PBEsol": 0.0, "LDA": 0.0, "HSE06": 0.0}, "about_the_edges": "Against the vacuum beside each face. The film's own edges are its last filled and first empty levels, wherever in the film they lie. The crystal's edges are those of the bulk, placed by the mean potential at the middle layers' cations, so they leave out surface states and confinement.", "the_film's_own_edges": {"r²SCAN+rVV10": {"top": {"ionisation_energy": 7.65, "electron_affinity": 3.54}, "bottom": {"ionisation_energy": 7.66, "electron_affinity": 3.54}, "gap": 4.12}, "one-shot HSE06": {"top": {"ionisation_energy": 8.43, "electron_affinity": 3.1}, "bottom": {"ionisation_energy": 8.43, "electron_affinity": 3.11}, "gap": 5.32}, "HSE06": {"top": {"ionisation_energy": 8.38, "electron_affinity": 3.17}, "bottom": {"ionisation_energy": 8.39, "electron_affinity": 3.18}, "gap": 5.21}}, "the_crystal's_edges": {"r²SCAN+rVV10": {"top": {"ionisation_energy": 7.95, "electron_affinity": 3.49}, "bottom": {"ionisation_energy": 7.95, "electron_affinity": 3.49}, "gap": 4.47}, "one-shot HSE06": {"top": {"ionisation_energy": 8.68, "electron_affinity": 3.03}, "bottom": {"ionisation_energy": 8.69, "electron_affinity": 3.03}, "gap": 5.65}, "HSE06": {"top": {"ionisation_energy": 8.68, "electron_affinity": 3.11}, "bottom": {"ionisation_energy": 8.69, "electron_affinity": 3.11}, "gap": 5.58}}}, "r²SCAN+rVV10_structure": {"about": "Coordinations are Hoppe's effective ones, with their weighted bond lengths. An anion's charge is Bader's, with its hydrogens'. A face's anions are those down to 1.2 Å under its outer layer of cations.", "space_group_within_0.05_A": "P-1", "its_cut_leaves_two_like_faces": true, "the_crystal": {"coordination": 6.5, "bond_A": 2.115, "bader_charge_e": 2.66, "anions": ["4 O on 3 cations at 2.07 Å, -1.30 e", "4 O on 4 cations at 2.20 Å, -1.36 e"]}, "layers_of_cations_from_the_top": {"coordination": [4.8, 6.0, 6.3, 6.3, 6.0, 4.8], "bond_A": [2.045, 2.101, 2.11, 2.11, 2.101, 2.045], "bader_charge_e": [2.6, 2.66, 2.66, 2.66, 2.66, 2.6]}, "spacings_between_them_A": [2.718, 2.71, 2.705, 2.71, 2.718], "their_changes_from_the_crystal's_percent": [0.5, 0.2, 0.0, 0.2, 0.5], "each_face's_anions_and_any_foreign_ones_inside": {"top": ["2 O on 2 cations at 2.01 Å, -1.27 e", "1 O on 3 cations at 2.07 Å, -1.29 e", "1 O on 4 cations at 2.23 Å, -1.36 e"], "bottom": ["2 O on 2 cations at 2.01 Å, -1.27 e", "1 O on 3 cations at 2.07 Å, -1.29 e", "1 O on 4 cations at 2.23 Å, -1.36 e"]}, "cell_A": [[4.976, 0.0, 0.0], [0.0, 5.077, 0.0], [0.0, 0.0, 29.6]], "fractional_positions": {"O": "0.4638 0.7188 0.7638; 0.9993 0.2125 0.7572; 0.9528 0.7236 0.7027; 0.5328 0.2537 0.6937; 0.4678 0.7561 0.6742; 0.0531 0.2840 0.6636; 0.0030 0.7818 0.6117; 0.6025 0.2451 0.5990; 0.5227 0.7417 0.5844; 0.1225 0.2089 0.5711; 0.0733 0.7086 0.5206; 0.6761 0.2444 0.5067; 0.5937 0.7485 0.4933; 0.1965 0.2843 0.4794; 0.1471 0.7841 0.4290; 0.7468 0.2513 0.4157; 0.6670 0.7479 0.4011; 0.2666 0.2113 0.3883; 0.2166 0.7097 0.3365; 0.8022 0.2378 0.3258; 0.7373 0.7406 0.3064; 0.3175 0.2707 0.2973; 0.2715 0.7823 0.2428; 0.8071 0.2759 0.2362", "Zr": "0.7086 0.9684 0.7325; 0.2333 0.4746 0.7257; 0.7537 0.5317 0.6427; 0.2986 0.0333 0.6318; 0.8211 0.9571 0.5517; 0.3738 0.4575 0.5397; 0.8961 0.5354 0.4603; 0.4484 0.0357 0.4484; 0.9704 0.9600 0.3682; 0.5157 0.4617 0.3573; 0.0372 0.5203 0.2743; 0.5626 0.0264 0.2675"}}, "run_times": ["a crystal's r²SCAN+rVV10 relaxation in VASP, with steps from PET-MAD, 2 runs (12 atoms): 274 to 1,325 s each on 16 vCPUs (AMD EPYC).", "a search of the faces with the learned potential PET-MAD, 2 runs (36 atoms): 148 to 175 s each on 16 vCPUs (AMD EPYC, Intel Xeon).", "a film's r²SCAN+rVV10 relaxation in VASP, with steps from PET-MAD (36 atoms): 432 s on 16 vCPUs (AMD EPYC).", "relaxations with the learned potential PET-MAD (36 atoms): 43 s on 8 vCPUs (AMD EPYC).", "a film's single points in VASP, in r²SCAN+rVV10, r²SCAN, PBEsol and the LDA, with Bader's charges by critic2 (36 atoms): 740 s on 16 vCPUs (AMD EPYC).", "a film's one-shot HSE06 single point in VASP, after one in r²SCAN+rVV10 (36 atoms): 458 s on 16 vCPUs (AMD EPYC).", "a film's HSE06 single point in VASP, after one in r²SCAN+rVV10 (36 atoms): 4,480 s on 32 vCPUs (AMD EPYC).", "a crystal's single points in VASP, in r²SCAN+rVV10, r²SCAN, PBEsol and the LDA, with Bader's charges by critic2, 2 runs (12 atoms): 157 to 166 s each on 8 vCPUs (AMD EPYC, Intel Xeon).", "a crystal's one-shot HSE06 single point in VASP, after one in r²SCAN+rVV10, 3 runs (12 atoms): 108 to 197 s each on 8 vCPUs (AMD EPYC, Intel Xeon).", "a crystal's HSE06 single point in VASP, after one in r²SCAN+rVV10, 2 runs (12 atoms): 645 to 847 s each on 16 vCPUs (AMD EPYC, Intel Xeon).", "a crystal's single points in VASP, in r²SCAN+rVV10, r²SCAN, PBEsol and the LDA, with Bader's charges by critic2 (12 atoms): 179 s on 16 vCPUs (AMD EPYC).", "a crystal's HSE06 single point in VASP, after one in r²SCAN+rVV10 (12 atoms): 1,148 s on 32 vCPUs (AMD EPYC)."]}